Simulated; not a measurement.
{"material": "amorphous SiO₂/largely crystalline HfO₂ with an oxide layer of 50% Po and 50% Ti", "family": "dipole layers between amorphous silica and largely crystalline hafnia", "design": {"dopant": "Po", "codopant": "Ti", "share": 50}, "added_cations_1e14_per_cm2": {"Po": 3.63, "Ti": 3.63}, "method": "Learned potentials made this structure. NEP89 quenched the two films, and PET-MAD relaxed them, and then, with every mass set to 25 u, melted the middle of the stack at 5000 K, held it at 3200 K for 4.5 ps, cooled it to 1400 K in 9 ps and then to 100 K, and relaxed it. r²SCAN at 500 eV (PAW, Γ point, dipole correction) then relaxed it for up to 12 steps, towards 0.12 eV/Å. Atoms tagged 0 stayed where the potentials put them, and those tagged 2 moved as one body. The undoped stacks' and crystalline oxides' values were calculated beforehand in the DFT code, with the same PAW files. A threshold shift is the vacuum step of a blank, which is the same stack with a layer of HfO₂, less this stack's.", "check_against_measurements": "This method missed its check: for six elements, differences between mean shifts were 0.32 V off, where 0.25 was allowed and predicting no change gives 0.44. That supports a large change's direction, and not its size. The other quantities are unchecked. No measured shift was compared for Po. Measured with Ti alone, in other stacks: about +0.25 V for 1 nm of its oxide (Maeng et al., Applied Physics Letters 96, 082905, 2010).", "limits": "There is no silicon channel, gate metal or fixed charge, and the layer was put at the interface by hand. The potentials have no explicit long-range electrostatics. PET-MAD's energies favour large dipoles more than r²SCAN's do, so it probably exaggerates differences between layers. The slab's free faces can set its gap. The melt's height is fixed by an assumed volume for each oxide, which the added thickness mostly repeats.", "note": "This is one small glass. Its step scatters from glass to glass by 0.6 to 1.2 V, depending on the layer, so only the mean of many is a prediction. A state's shares are as the DFT code divides it among the atoms, and another division would give other shares.", "zero_of_the_shifts": "The blank only adds HfO₂ to HfO₂, which should shift nothing, yet its vacuum step lies 0.26 ± 0.05 V from that of the stack with no layer, for an unknown cause. So the zero of these shifts is unsure by about that much, and those from the blank were mostly more negative than the measured ones.", "threshold_shift_of_all_cells_V": {"mean": -0.823, "standard_error": 0.069, "cells": 125, "mean_from_the_stack_with_no_layer": -0.55}, "r2SCAN": {"vacuum_step_hafnia_less_silica_eV": -0.55, "slab_gap_eV": 2.925, "highest_filled_state_shares": {"Si": 0.0, "O": 0.95, "Hf": 0.05, "Po": 0.0, "Ti": 0.0}, "lowest_empty_state_shares": {"Si": 0.01, "O": 0.42, "Hf": 0.04, "Po": 0.38, "Ti": 0.15}, "threshold_shift_V": -0.977, "largest_force_left_eV_per_angstrom": 0.071, "dopants": {"Po": {"effective_coordination_number": 3.66, "oxygen_bond_angstrom": 2.091, "share_of_its_oxygens_on_Si": 0.2, "share_of_its_oxygens_on_Hf": 0.67}, "Ti": {"effective_coordination_number": 4.72, "oxygen_bond_angstrom": 1.898, "share_of_its_oxygens_on_Si": 0.32, "share_of_its_oxygens_on_Hf": 0.63}}, "Si_O_Si_bridges": 43, "oxygens_on_one_Si": 10, "O_O_bonds": 0}, "structure_from_the_learned_potentials": {"cell_angstrom": [10.5, 10.5, 29.0], "elements": "Si O O O O O O O O O Si O Si O O Si Si Si O O O O Si O O O O O Si O O Si O O O Si Si O O O O O O O O Si O Si O O Si Si Si O Si Si Si Si O O Si O O Si O O O Si O O Si O O O Hf Hf Hf O O Hf Hf O O O O Hf O O O Hf O O Hf O O O Hf O O Hf Hf Hf O Hf O O O O Hf O Hf O O O Hf Hf O O O O Hf O Hf O Hf O O O O Hf O O O O O O O Hf O O O O Hf Hf O O O Po O O O Ti Po Ti O Po O O O O Ti O O Ti O O O Po", "tags": "101111111000101100001001001001001111110001001000101111111000110011000111211211111111222211121212121221211221222221112122212122121222112111211222111111111111111111111111", "positions_angstrom": [[6.631, 4.19, 11.477], [1.604, 3.578, 8.485], [9.005, 1.675, 9.381], [10.137, 3.854, 10.254], [3.497, 6.138, 12.975], [8.21, 9.647, 9.609], [7.436, 10.457, 12.052], [5.782, 4.617, 10.149], [5.704, 9.218, 10.285], [5.848, 6.997, 8.848], [1.526, 3.075, 6.952], [8.261, 9.441, 5.221], [9.216, 2.582, 10.674], [1.726, 1.472, 6.887], [8.899, 5.045, 14.744], [0.279, 8.015, 11.473], [8.939, 3.014, 5.867], [4.393, 4.19, 6.894], [9.164, 0.213, 7.344], [5.529, 4.785, 5.835], [4.115, 0.572, 10.781], [5.599, 0.946, 6.049], [9.341, 0.075, 5.726], [10.098, 1.682, 11.735], [7.541, 5.536, 7.405], [2.897, 3.779, 6.288], [9.105, 2.953, 16.493], [0.413, 10.182, 5.464], [8.28, 0.438, 8.664], [1.767, 7.544, 11.894], [4.138, 5.215, 8.127], [7.196, 8.347, 5.853], [1.868, 5.128, 10.778], [7.588, 8.025, 11.592], [1.047, 0.311, 9.915], [1.107, 1.19, 11.275], [1.481, 9.374, 9.307], [5.707, 3.738, 12.69], [1.435, 9.415, 7.704], [3.192, 10.084, 5.816], [8.231, 4.339, 5.164], [7.781, 3.061, 11.23], [5.116, 2.912, 7.59], [6.744, 0.899, 8.379], [8.369, 6.591, 9.576], [7.1, 5.345, 5.845], [7.702, 2.66, 6.891], [7.386, 6.855, 8.349], [3.002, 9.003, 9.766], [7.171, 6.848, 5.165], [1.262, 3.82, 10.06], [4.906, 5.798, 9.425], [3.647, 0.365, 12.359], [7.455, 5.527, 11.913], [4.357, 9.889, 9.663], [8.35, 6.636, 11.182], [7.207, 9.456, 10.856], [1.708, 10.411, 6.448], [7.702, 8.119, 7.382], [9.097, 1.572, 5.075], [3.158, 3.528, 16.081], [4.41, 2.483, 16.382], [4.488, 10.1, 8.045], [6.295, 1.896, 7.188], [9.861, 6.67, 11.684], [3.345, 5.069, 16.703], [5.653, 8.899, 5.871], [4.717, 10.113, 6.436], [10.487, 3.394, 6.378], [1.866, 2.569, 10.88], [2.705, 6.272, 11.556], [3.95, 6.518, 10.508], [4.737, 5.872, 23.925], [1.0, 7.523, 18.2], [5.151, 5.671, 18.492], [6.176, 9.375, 22.398], [7.944, 4.886, 16.58], [3.408, 6.086, 19.526], [6.801, 3.629, 15.349], [7.842, 0.662, 19.743], [2.165, 7.681, 19.797], [3.571, 3.946, 14.554], [8.788, 4.912, 18.508], [6.267, 5.58, 20.15], [2.295, 5.874, 23.873], [0.925, 2.374, 22.393], [9.988, 9.374, 23.924], [5.061, 0.625, 22.107], [4.68, 9.603, 16.707], [5.293, 2.294, 18.19], [2.681, 7.685, 15.922], [10.31, 7.624, 22.11], [5.166, 9.644, 18.77], [5.062, 7.623, 22.111], [0.364, 9.222, 16.094], [10.311, 4.125, 22.109], [8.556, 9.522, 13.547], [2.295, 2.375, 23.866], [4.846, 7.021, 14.832], [8.842, 4.123, 23.502], [6.179, 2.374, 22.403], [7.625, 4.005, 19.835], [9.988, 5.874, 23.924], [9.577, 8.771, 17.593], [1.063, 9.381, 20.334], [5.061, 4.123, 22.11], [2.337, 0.622, 21.911], [9.588, 6.473, 16.754], [0.926, 5.875, 22.398], [2.295, 9.378, 23.871], [3.589, 4.122, 23.499], [7.546, 2.377, 23.88], [7.589, 4.12, 21.918], [6.441, 2.36, 20.228], [2.311, 4.28, 19.77], [6.036, 8.114, 16.248], [7.589, 0.629, 21.918], [1.53, 2.315, 20.095], [7.588, 7.624, 21.917], [4.736, 9.373, 23.922], [3.589, 0.622, 23.496], [7.779, 8.78, 16.804], [6.176, 5.873, 22.4], [3.543, 9.145, 19.822], [3.59, 7.622, 23.5], [7.546, 9.377, 23.871], [6.514, 9.611, 20.24], [2.339, 4.126, 21.912], [1.761, 2.765, 16.356], [8.84, 7.623, 23.5], [9.99, 2.373, 23.922], [10.31, 0.623, 22.106], [6.427, 6.138, 16.763], [6.502, 3.953, 18.066], [4.737, 2.371, 23.925], [2.003, 0.443, 12.388], [1.936, 10.474, 17.842], [2.309, 0.398, 19.764], [7.546, 5.875, 23.873], [9.328, 10.382, 18.698], [6.643, 8.72, 14.237], [2.338, 7.624, 21.916], [0.926, 9.374, 22.397], [8.842, 0.624, 23.501], [6.568, 0.718, 18.161], [4.04, 3.737, 18.961], [5.298, 7.687, 18.25], [5.253, 7.737, 13.001], [0.442, 8.282, 9.862], [4.184, 1.498, 13.346], [9.079, 0.518, 14.694], [10.045, 6.393, 14.952], [0.116, 2.409, 17.819], [10.212, 6.19, 18.68], [4.137, 0.977, 19.153], [2.34, 9.696, 15.986], [6.572, 1.478, 14.217], [3.993, 9.371, 12.968], [8.98, 2.446, 19.488], [9.156, 7.466, 19.166], [3.011, 6.09, 15.028], [9.253, 7.792, 14.242], [0.948, 5.912, 20.284], [5.206, 2.779, 14.185], [10.12, 9.264, 12.218], [1.294, 5.865, 14.586], [0.81, 4.271, 18.369], [8.343, 2.435, 14.446]]}, "structure_after_r2SCAN": {"cell_angstrom": [10.5, 10.5, 29.0], "elements": "Si O O O O O O O O O Si O Si O O Si Si Si O O O O Si O O O O O Si O O Si O O O Si Si O O O O O O O O Si O Si O O Si Si Si O Si Si Si Si O O Si O O Si O O O Si O O Si O O O Hf Hf Hf O O Hf Hf O O O O Hf O O O Hf O O Hf O O O Hf O O Hf Hf Hf O Hf O O O O Hf O Hf O O O Hf Hf O O O O Hf O Hf O Hf O O O O Hf O O O O O O O Hf O O O O Hf Hf O O O Po O O O Ti Po Ti O Po O O O O Ti O O Ti O O O Po", "tags": "101111111000101100001001001001001111110001001000101111111000110011000111211211111111222211121212121221211221222221112122212122121222112111211222111111111111111111111111", "positions_angstrom": [[6.627, 4.165, 11.475], [1.604, 3.578, 8.485], [9.004, 1.676, 9.376], [10.146, 3.833, 10.263], [3.511, 6.053, 12.947], [8.22, 9.645, 9.608], [7.501, 10.429, 12.078], [5.797, 4.601, 10.132], [5.721, 9.22, 10.303], [5.848, 6.997, 8.848], [1.526, 3.075, 6.952], [8.261, 9.441, 5.221], [9.226, 2.563, 10.68], [1.726, 1.472, 6.887], [8.99, 4.849, 14.696], [0.302, 7.951, 11.454], [8.939, 3.014, 5.867], [4.393, 4.19, 6.894], [9.164, 0.213, 7.344], [5.529, 4.785, 5.835], [4.106, 0.553, 10.782], [5.599, 0.946, 6.049], [9.341, 0.075, 5.726], [10.098, 1.654, 11.74], [7.541, 5.536, 7.405], [2.897, 3.779, 6.288], [9.017, 2.772, 16.482], [0.413, 10.182, 5.464], [8.28, 0.438, 8.664], [1.785, 7.491, 11.897], [4.138, 5.215, 8.127], [7.196, 8.347, 5.853], [1.886, 5.093, 10.758], [7.601, 8.006, 11.582], [1.045, 0.267, 9.935], [1.109, 1.155, 11.289], [1.495, 9.346, 9.306], [5.702, 3.675, 12.663], [1.435, 9.415, 7.704], [3.192, 10.084, 5.816], [8.231, 4.339, 5.164], [7.798, 3.054, 11.239], [5.116, 2.912, 7.59], [6.744, 0.899, 8.379], [8.368, 6.577, 9.569], [7.1, 5.345, 5.845], [7.702, 2.66, 6.891], [7.386, 6.855, 8.349], [3.018, 8.977, 9.758], [7.171, 6.848, 5.165], [1.266, 3.788, 10.059], [4.918, 5.785, 9.419], [3.655, 0.326, 12.364], [7.431, 5.522, 11.909], [4.367, 9.876, 9.666], [8.353, 6.61, 11.176], [7.231, 9.456, 10.866], [1.708, 10.411, 6.448], [7.702, 8.119, 7.382], [9.097, 1.572, 5.075], [3.178, 3.408, 16.062], [4.463, 2.378, 16.3], [4.488, 10.1, 8.045], [6.295, 1.896, 7.188], [9.876, 6.61, 11.638], [3.425, 4.954, 16.685], [5.653, 8.899, 5.871], [4.717, 10.113, 6.436], [10.487, 3.394, 6.378], [1.863, 2.531, 10.871], [2.723, 6.221, 11.546], [3.965, 6.504, 10.505], [4.735, 5.702, 23.847], [1.018, 7.366, 18.111], [5.131, 5.512, 18.394], [6.174, 9.205, 22.32], [7.963, 4.75, 16.52], [3.402, 5.906, 19.461], [6.786, 3.6, 15.232], [7.836, 0.499, 19.669], [2.179, 7.514, 19.729], [3.574, 3.876, 14.534], [8.779, 4.79, 18.467], [6.243, 5.407, 20.064], [2.293, 5.704, 23.795], [0.923, 2.204, 22.315], [9.986, 9.204, 23.846], [5.059, 0.455, 22.029], [4.728, 9.475, 16.642], [5.301, 2.127, 18.132], [2.751, 7.56, 15.87], [10.308, 7.454, 22.032], [5.171, 9.477, 18.703], [5.06, 7.453, 22.033], [0.374, 9.028, 15.952], [10.309, 3.955, 22.031], [8.58, 9.388, 13.559], [2.293, 2.204, 23.788], [4.916, 6.89, 14.757], [8.84, 3.953, 23.424], [6.177, 2.204, 22.325], [7.596, 3.866, 19.763], [9.986, 5.704, 23.846], [9.617, 8.646, 17.526], [1.064, 9.21, 20.247], [5.059, 3.953, 22.032], [2.335, 0.452, 21.833], [9.582, 6.334, 16.687], [0.924, 5.705, 22.32], [2.293, 9.208, 23.793], [3.587, 3.952, 23.421], [7.544, 2.207, 23.802], [7.587, 3.95, 21.84], [6.445, 2.191, 20.135], [2.301, 4.119, 19.695], [6.064, 7.982, 16.187], [7.587, 0.459, 21.84], [1.492, 2.137, 19.98], [7.586, 7.454, 21.839], [4.734, 9.203, 23.844], [3.587, 0.452, 23.418], [7.826, 8.642, 16.712], [6.174, 5.703, 22.322], [3.547, 8.985, 19.757], [3.588, 7.452, 23.422], [7.544, 9.207, 23.793], [6.54, 9.447, 20.15], [2.337, 3.956, 21.834], [1.811, 2.634, 16.377], [8.838, 7.453, 23.422], [9.988, 2.202, 23.844], [10.308, 0.453, 22.028], [6.47, 6.017, 16.711], [6.505, 3.798, 17.978], [4.735, 2.201, 23.847], [2.009, 0.418, 12.405], [1.879, 10.305, 17.769], [2.311, 0.226, 19.701], [7.544, 5.705, 23.795], [9.351, 10.293, 18.58], [6.65, 8.633, 14.171], [2.336, 7.454, 21.838], [0.924, 9.204, 22.319], [8.84, 0.453, 23.423], [6.589, 0.561, 18.087], [4.023, 3.549, 18.897], [5.257, 7.525, 18.161], [5.259, 7.695, 12.967], [0.472, 8.229, 9.847], [4.204, 1.446, 13.349], [9.1, 0.388, 14.693], [10.077, 6.24, 14.902], [0.058, 2.26, 17.827], [10.217, 6.057, 18.621], [4.123, 0.798, 19.044], [2.322, 9.534, 15.939], [6.559, 1.354, 14.298], [4.009, 9.322, 12.952], [8.994, 2.308, 19.419], [9.178, 7.364, 19.092], [3.064, 5.955, 14.974], [9.215, 7.593, 14.155], [0.942, 5.763, 20.207], [5.24, 2.727, 14.203], [10.149, 9.19, 12.22], [1.337, 5.722, 14.565], [0.774, 4.121, 18.316], [8.339, 2.283, 14.44]]}, "run_times": ["melt and quench of 2 cells with the learned potential PET-MAD, 64 runs (168 atoms): 2,137 to 4,847 s each on 4 vCPUs (AMD EPYC, Intel Xeon).", "r²SCAN relaxation, 127 runs (168 atoms): 443 to 2,405 s each on 16 vCPUs (AMD EPYC, Intel Xeon).", "HSE06 single point, 4 runs (168 atoms): 873 to 1,854 s each on 16 vCPUs (AMD EPYC, Intel Xeon)."]}